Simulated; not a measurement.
{"formula": "Ni2ZrAl", "space_group": "Fm-3m", "property": "relaxed structure and ground state", "method": {"name": "LAK", "program": "VASP 6.6.1", "in_general": "The crystal is relaxed with density functional theory in VASP, a plane-wave PAW code, using LAK, a meta-GGA functional, with spin. DFT starts from a learned potential's guess (PET-MAD or PET-OMat) where that lies near the starting structure, and from the starting structure too where the guess goes far. A few collinear magnetic orders are tried wherever a moment survives, and the relaxation keeps the starting symmetry unless such an order lowers it. All this is at 0 K, for perfectly ordered crystals, without zero-point energy, spin–orbit coupling, a Hubbard U or long-range dispersion forces. VASP gives the energies, forces and stresses, and our own optimiser moves the atoms and the cell, with the stress corrected for the finite cutoff."}, "values": {"volume_Å3_per_atom": 14.73, "density_g_per_cm3": 6.64, "formation_energy_eV_per_atom": -0.552, "band_gap_eV": 0.0, "magnetic_order": "antiferromagnetic", "net_spin_moment_μB_per_formula_unit": 0.0, "largest_atomic_spin_moment_μB": 0.61}, "structure": {"cell": {"a": 6.177}, "sites": [["Ni", "8c", 0.25, 0.25, 0.25], ["Zr", "4a", 0, 0, 0], ["Al", "4b", 0.5, 0.5, 0.5]], "relaxed_in": "LAK", "starting_structure": "a calculated one from the Materials Project", "before_relaxation": {"space_group": "Fm-3m", "cell": {"a": 6.08}, "sites": [["Ni", "8c", 0.25, 0.25, 0.25], ["Zr", "4a", 0, 0, 0], ["Al", "4b", 0.5, 0.5, 0.5]]}}, "notes_on_the_results": {"notes": ["Relaxed Ni₂ZrAl: space group Fm-3m, 4 atoms in the primitive cell, 14.73 Å³ per atom, 6.64 g/cm³", "Neighbours: Ni has 4 Zr at 2.67 Å, 4 Al at 2.67 Å and 6 Ni at 3.09 Å. Zr has 8 Ni at 2.67 Å and 6 Al at 3.09 Å. Al has 8 Ni at 2.67 Å and 6 Zr at 3.09 Å.", "Formation energy: −0.552 eV per atom, from ferromagnetic fcc Ni (space group Fm-3m), hcp Zr (space group P6_3/mmc) and fcc Al (space group Fm-3m).", "Magnetism: antiferromagnetic, with no net moment. Spins are opposed in half of the Ni–Ni pairs at 3.09 Å and in half at 4.37 Å. The spins form (111) layers 1.8 Å apart, two up and two down. The moments within atomic spheres, whose radii are about 0.4 of each atom's shortest bond and so grow with it, are Ni ±0.61 μB.", "This is the lowest state found from seven collinear starts. On the structure relaxed from parallel spins, rougher runs with fewer k-points give the states these energies in meV per Ni, by the share of Ni–Ni pairs that are opposed: this order (half at 3.08 Å), −20; parallel (0.4 μB on Ni), 0; 2/3 at 3.08 Å (0.3 μB on Ni), +6.7; no moments, +9.1. With each relaxed and with the full k-points, this state lies 34 meV per Ni below parallel spins. The list leaves out further states, from −0.5 up.", "This order strains the crystal by up to 1.0% and shifts atoms by up to 0.05 Å, which is averaged out in the structure above.", "Band gap (LAK): none, as the valence and conduction bands overlap, by at least 0.39 eV. The density of states at the Fermi level, averaged over about 0.1 eV, is 0.23 per eV per atom."]}, "run_times": {"this_calculation": ["VASP, LAK single point, 10 runs (light settings): from 51 s (4 atoms, 432 k-points) to 6.8 min (8 atoms, 256 k-points, spin-polarised) on 4 vCPUs (AMD EPYC), summing to 38 min.", "VASP, LAK single point, 2 runs (8 atoms, spin-polarised): 5.7 min (392 k-points) and 8.0 min (500 k-points) on 16 vCPUs (Intel Xeon).", "The learned potential PET-OMat, finite-difference Hessian to precondition DFT's relaxation, 4 runs: from 8 s to 9 s (both of those: 4 atoms) on 4 vCPUs (Intel Xeon), summing to 33 s.", "VASP, LAK relaxation (4 atoms, 7×7×7 k-mesh, spin-polarised, 4 steps): 7.7 min on 4 vCPUs (AMD EPYC).", "VASP, LAK relaxation, 3 runs (spin-polarised): from 6.0 min (4 atoms, 12×12×12 k-mesh, 3 steps) to 31 min (8 atoms, 245 k-points, 9 steps) on 16 vCPUs, summing to 56 min.", "VASP, LAK single point with band energies (8 atoms, 500 k-points, bands at 510 k-points, spin-polarised): 39 min on 16 vCPUs (Intel Xeon).", "Together these used 32 vCPU-hours."]}}